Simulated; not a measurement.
{"formula": "Li4CuAl3O8", "space_group": "R-3m", "property": "electric field gradients and quadrupole couplings", "method": {"name": "r²SCAN", "program": "dft", "known_error": "In our tests on 74 crystals, none a known magnet or with a U, 83 quadrupole couplings lay typically 10% from the measured ones, but small ones can be far off, and in four salts with nearly degenerate d orbitals Fe's Mössbauer splittings were mostly 1.6 to 3 times too large."}, "notes": ["The gradients are for atoms at rest. Vzz is the tensor's principal value of largest size. A coupling is the size of eQVzz/h, for the isotope's tabulated quadrupole moment Q (Stone, IAEA, INDC(NDS)-0833, 2021). A site's number counts its element's sites in the structure's order.", "The remaining notes are on the crystal's structure and ground state.", "r²SCAN can choose the wrong magnetic order, or give one to a crystal that really has none."], "caution": "The crystal's structure or ground state is in some doubt; see the notes after the results.", "values": {"sites": {"Li1": {"Vzz_1e21_V_per_m2": 0.008, "asymmetry": 0.54, "isotope": "7Li", "quadrupole_coupling_size_MHz": 0.0078, "highest_NQR_line_MHz": 0.0041}, "Li2": {"Vzz_1e21_V_per_m2": -0.022, "asymmetry": 0.75, "isotope": "7Li", "quadrupole_coupling_size_MHz": 0.021, "highest_NQR_line_MHz": 0.012}, "Cu": {"Vzz_1e21_V_per_m2": -0.192, "asymmetry": 0.22, "Vzz_axis": "at 56° to its shortest bond (to O)", "isotope": "63Cu", "quadrupole_coupling_size_MHz": 1.02, "highest_NQR_line_MHz": 0.514}, "Al": {"Vzz_1e21_V_per_m2": 0.61, "asymmetry": 0.33, "isotope": "27Al", "quadrupole_coupling_size_MHz": 2.17, "highest_NQR_line_MHz": 0.637}, "O1": {"Vzz_1e21_V_per_m2": -1.64, "asymmetry": 0.01, "isotope": "17O", "quadrupole_coupling_size_MHz": 1.01, "highest_NQR_line_MHz": 0.304}, "O2": {"Vzz_1e21_V_per_m2": 4.76, "asymmetry": 0.41, "isotope": "17O", "quadrupole_coupling_size_MHz": 2.95, "highest_NQR_line_MHz": 0.857}}}, "structure": {"cell": {"a": 5.637, "c": 14.205}, "sites": [["Li", "3a", 0, 0, 0], ["Li", "9e", 0.5, 0, 0], ["Cu", "3b", 0, 0, 0.5], ["Al", "9d", 0.5, 0, 0.5], ["O", "6c", 0, 0, 0.239], ["O", "18h", 0.1612, 0.8388, 0.0937]], "relaxed_in": "r²SCAN", "starting_structure": "a calculated one, made by putting other elements into a structure from the Materials Project or the Crystallography Open Database and relaxing it with the learned potential PET-OMat"}, "ground_state": {"method": "r²SCAN", "program": "dft", "energy_above_hull_meV_per_atom": 9, "magnetic_order": "antiferromagnetic"}, "notes_on_the_results": {"notes": ["By Löwdin's projections, Cu's d orbitals hold 9.05 electrons, and dxy + dx²−y² − (dxz + dyz)/2 − dz² is −0.04, with z along the axis of Vzz. These counts move charge from anions to cations, so they compare only between sites with like neighbours, and to about 0.03 electron. A positive imbalance makes Vzz more positive, but uneven p orbitals, which aren't counted, often outweigh it.", "The gradients are those of the magnetic state, whose order, uneven filling of the orbitals or slight distortion can give a site a gradient or an asymmetry that the structure's symmetry forbids. Where it makes a site's atoms differ, the largest is given. Vzz runs from +0.58 to +0.61 at Al and from +4.56 to +4.76 at O2. An NQR line leaves out the hyperfine field of that order, which would split it.", "The remaining notes are on the crystal's structure and ground state.", "A non-collinear magnetic order, of which none was calculated, is likely to be lower.", "Without a U, the gap in r²SCAN of a compound with moments on an open d shell can be several times too narrow."]}, "run_times": {"this_property": ["r²SCAN single point with electric field gradients (32 atoms, 150 k-points, spin-polarised): 54 s on 16 vCPUs (Intel Xeon).", "r²SCAN single point (32 atoms, 150 k-points, spin-polarised): 62 s on 16 vCPUs (Intel Xeon).", "Together these used 31 vCPU-minutes."]}}